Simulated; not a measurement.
{"formula": "Cu2SnSeS2", "space_group": "Cmc2_1", "property": "Seebeck coefficient against doping and temperature", "of": {"carriers": "holes"}, "method": {"name": "Boltzmann equation at a constant relaxation time, on HSE06's bands with spin–orbit coupling, as our own script fitted them to its levels and r²SCAN's", "program": "The DFT code and BoltzTraP2 26.3.1", "known_error": "In our tests on five undoped semimetals at 300 K, it had the wrong sign in two, and missed the measured coefficients by 8 to 79 μV/K, while it gave another, Fe₂VAl, a false gap of about 1 eV. In later tests with the DFT code on ScAs and WSi₂, whose bands overlap by over 1 eV, it had the right signs, and missed their small coefficients by up to 7 μV/K. In our tests on 16 doped crystals with gaps under 1 eV in r²SCAN, it missed 66 measured coefficients by 20 μV/K in the median, and nine in ten by under 70."}, "notes": ["BoltzTraP2 interpolated the bands from 139 k-points that symmetry leaves distinct, and misses further points near the edges by about 5 meV.", "Each mass is that of one parabolic band with as many holes and the same conductivity or Seebeck coefficient. Those are of the holes alone, and count the undoped crystal's own among them.", "The values without an axis are for grains of all orientations side by side.", "While one sign of carrier conducts, the coefficient depends on how the relaxation time changes with energy, and not on its length. The second set of values has scattering in proportion to the density of states, which in doped crystals missed measurements by more, nearly always falling short, and sometimes had the wrong sign.", "Doping only moves the Fermi level in the static crystal's bands, which is crude at 10²¹ per cm³. Phonon drag and polarons are left out, and whether the crystal can be so doped or so heated isn't calculated.", "The remaining notes are on the crystal's structure and ground state.", "r²SCAN puts Cu's and Ag's filled d levels too high, so such a compound's gap is typically 0.6 to 1.1 eV too narrow, and can close."], "caution": "Some of these results are doubtful; see the notes after them.", "values": {"net_doping_per_cm3": [1e+18, 1e+19, 1e+20, 1e+21], "seebeck_coefficient_microvolt_per_K": {"300 K": [477, 286, 139, 50], "600 K": [596, 418, 237, 99], "900 K": [-22, 457, 300, 138]}, "seebeck_coefficient_with_scattering_by_density_of_states_microvolt_per_K": {"300 K": [387, 197, 58, 8], "600 K": [192, 310, 140, 36], "900 K": [-359, -61, 193, 66]}, "seebeck_coefficient_by_axis_microvolt_per_K": {"a": {"300 K": [518, 326, 161, 37], "600 K": [594, 429, 239, 83], "900 K": [-166, 426, 291, 122]}, "b": {"300 K": [449, 257, 111, 48], "600 K": [571, 388, 212, 92], "900 K": [39, 441, 279, 126]}, "c": {"300 K": [529, 336, 172, 56], "600 K": [632, 456, 266, 110], "900 K": [3, 486, 325, 152]}}, "conductivity_over_relaxation_time_1e18_per_ohm_m_s": {"300 K": [0.046, 0.44, 3.6, 28], "600 K": [0.035, 0.34, 3.2, 26], "900 K": [0.11, 0.3, 2.8, 24]}, "conductivity_over_relaxation_time_by_axis_1e18_per_ohm_m_s": {"a": {"300 K": [0.017, 0.17, 1.8, 13], "600 K": [0.016, 0.16, 1.6, 12], "900 K": [0.074, 0.15, 1.3, 11]}, "b": {"300 K": [0.088, 0.82, 5.5, 32], "600 K": [0.052, 0.51, 4.4, 30], "900 K": [0.12, 0.39, 3.6, 27]}, "c": {"300 K": [0.033, 0.33, 3.6, 38], "600 K": [0.037, 0.36, 3.7, 36], "900 K": [0.13, 0.37, 3.6, 34]}}, "undoped_seebeck_coefficient_microvolt_per_K": {"600 K": -346, "900 K": -228}, "undoped_seebeck_coefficient_with_scattering_by_density_of_states_microvolt_per_K": {"600 K": -496, "900 K": -324}, "undoped_seebeck_coefficient_by_axis_microvolt_per_K": {"a": {"600 K": -438, "900 K": -305}, "b": {"600 K": -271, "900 K": -185}, "c": {"600 K": -356, "900 K": -218}}, "undoped_conductivity_over_relaxation_time_1e18_per_ohm_m_s": {"600 K": 0.011, "900 K": 0.14}, "undoped_conductivity_over_relaxation_time_by_axis_1e18_per_ohm_m_s": {"a": {"600 K": 0.0083, "900 K": 0.11}, "b": {"600 K": 0.012, "900 K": 0.15}, "c": {"600 K": 0.012, "900 K": 0.16}}, "undoped_carriers_of_each_sign_per_cm3": {"600 K": 4.9e+16, "900 K": 8e+17}, "fermi_level_below_the_valence_band_top_eV": {"300 K": [-0.08, -0.01, 0.07, 0.24], "600 K": [-0.23, -0.11, 0.03, 0.22], "900 K": [-0.38, -0.23, -0.04, 0.2]}, "conductivity_mass_in_electron_masses": {"300 K": [0.61, 0.64, 0.78, 1.0], "600 K": [0.81, 0.82, 0.87, 1.1], "900 K": [0.96, 0.96, 0.99, 1.2]}, "seebeck_mass_in_electron_masses": {"300 K": [0.88, 0.91, 1.2, 1.7], "600 K": [1.3, 1.3, 1.4, 1.8], "900 K": [1.5, 1.5, 1.6, 1.8]}, "highest_power_factor_over_relaxation_time_1e10_W_per_m_K2_s": {"300 K": 8.7, "600 K": 26, "900 K": 46}, "doping_at_that_power_factor_per_cm3": {"300 K": 4e+20, "600 K": 6e+20, "900 K": 1e+21}, "seebeck_coefficient_at_that_power_factor_microvolt_per_K": {"300 K": 88, "600 K": 122, "900 K": 138}, "with_a_coefficient_of_at_least_100_microvolt_per_K": {"highest_power_factor_over_relaxation_time_1e10_W_per_m_K2_s": {"300 K": 8.5}, "doping_at_that_power_factor_per_cm3": {"300 K": 3e+20}, "seebeck_coefficient_at_that_power_factor_microvolt_per_K": {"300 K": 101}}, "gap_of_these_bands_eV": 0.6}, "structure": {"cell": {"a": 11.633, "b": 6.73, "c": 6.45}, "sites": [["Cu", "8b", 0.1802, 0.1549, 0], ["Sn", "4a", 0, 0.3101, 0.4665], ["Se", "4a", 0, 0.3096, 0.8744], ["S", "8b", 0.1775, 0.1559, 0.3555]], "relaxed_in": "r²SCAN", "starting_structure": "a calculated one from the Alexandria database"}, "ground_state": {"method": "r²SCAN", "program": "dft", "energy_above_hull_meV_per_atom": 31, "magnetic_order": "none"}, "notes_on_the_results": {"notes": ["The bands are r²SCAN's, corrected by a fit to HSE06's own levels at 62 k-points. Near the edges the fit misses a point that is left out of it by about 18 meV, on average.", "The bands have a gap of 0.60 eV, against a gap of 0.02 eV in r²SCAN with spin–orbit coupling.", "Within 0.3 eV of their top, the valence bands have maxima at Γ (one valley) and at Γ (one valley, 0.19 eV lower). Near the valence band's top the fit misses one of HSE06's own levels by 59 meV, so a valley there may be only the fit's, and the holes' masses and coefficients may be well off.", "If the real crystal has a gap, even HSE06 may leave it too narrow or closed, since the structure was relaxed without one, which can move the bonds that set it.", "The undoped crystal's own electrons and holes change the coefficient by 10 μV/K or more up to 10¹⁸ per cm³ at 600 K and up to 10¹⁹ at 900 K, and the second set's often at heavier doping and lower temperature too. Those values, of which some even have their sign reversed, hang on the gap, and on giving electrons and holes the same relaxation time.", "The undoped values hang on the gap, and the coefficient above all on the assumption that electrons and holes have the same relaxation time. At 600 K they hold only for a perfect crystal, since a real one's defects can outnumber so few carriers. At 300 K the gap is too wide for the sums to give them.", "The highest power factor is sought among the dopings of 10¹⁷ to 10²¹ per cm³ that give the coefficient the carriers' own sign, and leave the Fermi level within 0.5 eV of the gap. At 900 K it is still rising at one of those limits. At 300 K its coefficient is under 100 μV/K in size, so the carriers' own conduction of heat would leave a poor thermoelectric."]}, "run_times": {"this_property": ["r²SCAN+SOC single point with band energies, 7 runs (12 atoms, 192 k-points): from 50 s (bands at 32 k-points) to 77 s (bands at 52 k-points) on 16 vCPUs (AMD EPYC), summing to 7.2 min.", "Gaussian-process model of a hybrid's correction to the bands, 5 runs: 1 to 3 s each on 4 vCPUs (AMD EPYC), summing to 11 s.", "HSE06+SOC single point with band energies, 8 runs (12 atoms, 3×3×3 k-mesh, light settings): from 2.0 min to 3.8 min (both of those: bands at 6 k-points) on 32 vCPUs (AMD EPYC), summing to 21 min.", "BoltzTraP2, band interpolation and Boltzmann transport (12 atoms, 14 bands, 139 irreducible k-points): 13 s on 4 vCPUs (AMD EPYC).", "BoltzTraP2, band interpolation and search for valleys (12 atoms, 14 bands, 139 irreducible k-points): 8 s on 4 vCPUs (AMD EPYC).", "Together these used 13 vCPU-hours."]}}